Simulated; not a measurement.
{"formula": "Rb2Y2Se3S", "space_group": "P3m1", "property": "orbital make-up of the electronic states", "method": {"name": "r²SCAN+rVV10, with Löwdin's projections of the states", "program": "our DFT code", "known_error": "In our tests on 61 crystals, our DFT code and VASP agreed within 0.05 eV on a centre and 1 point on a share nine times in ten, but another choice of orbitals often changes a share by 10 to 60% of itself, and typically moves a centre by 0.1 eV, or by 0.3 for an early metal's d and 0.7 for a metal's p."}, "notes": ["Our DFT code projects the states on free atoms' orbitals, made orthogonal by Löwdin's method, and our own script averages over energy, so counts and shares are approximate.", "A shell's centre is the mean energy of the middle 80% of its filled states, over all its element's atoms, and its marks are the means around their 10% and 90% points. Its count includes its share of the bonds, so a formally empty shell has one too.", "Energies are from the valence-band top, and states are counted down to −17 eV. A shell may have gaps between its marks, so its centre is a mean and needn't be a level. Weight in a distant band can pull a mark far out, and the centre too.", "The shares of the highest filled and the lowest empty state are means over any states that are degenerate with them. Those within 0.3 eV can differ, since a flatter band nearby can outweigh that state.", "The rest of the states lies in shells that aren't named, such as most elements' outer s, or in no orbital, as between the atoms. Most metals' empty p shells aren't projected on, so their neighbours' counts and shares take in part of that weight.", "The d shell of Y is wide enough to take in part of the neighbours' states, so its weight in the filled states can be too high.", "These states are calculated without spin–orbit coupling, which would split Rb 4p and Se 4p.", "The remaining notes are on the crystal's structure and ground state.", "The gap in r²SCAN+rVV10 is typically 20 to 30% too narrow, by our tests."], "structure": {"cell": {"a": 4.154, "c": 15.68}, "sites": [["Rb", "1a", 0, 0, 0], ["Rb", "1b", "1/3", "2/3", 0.4925], ["Y", "1c", "2/3", "1/3", 0.2385], ["Y", "1c", "2/3", "1/3", 0.7463], ["Se", "1a", 0, 0, 0.3399], ["Se", "1a", 0, 0, 0.6457], ["Se", "1b", "1/3", "2/3", 0.8473], ["S", "1b", "1/3", "2/3", 0.1477]], "relaxed_in": "r²SCAN+rVV10", "starting_structure": "a calculated one from the Open Quantum Materials Database"}, "values": {"filled_shells": {"Rb 4p": {"electrons_per_atom": 6.0, "centre_eV": -10.54, "lower_mark_eV": -11.1, "upper_mark_eV": -10.3}, "Y 4d": {"electrons_per_atom": 1.7, "centre_eV": null, "lower_mark_eV": null, "upper_mark_eV": -1.1}, "Se 4p": {"electrons_per_atom": 4.9, "centre_eV": -1.49, "lower_mark_eV": -2.6, "upper_mark_eV": -0.6}, "S 3p": {"electrons_per_atom": 5.0, "centre_eV": -1.9, "lower_mark_eV": -2.8, "upper_mark_eV": -0.8}}, "shares_within_0.3_eV_of_the_valence_band_top_percent": {"Se 4p": 88, "S 3p": 7, "Y 4d": 3, "the rest": 2}, "shares_within_0.3_eV_of_the_conduction_band_bottom_percent": {"Y 4d": 74, "Se 4p": 5, "S 3p": 2, "the rest": 19}, "shares_of_the_highest_filled_state_percent": {"Se 4p": 98, "the rest": 2}, "shares_of_the_lowest_empty_state_percent": {"Y 4d": 74, "Se 4p": 4, "S 3p": 2, "the rest": 20}}, "ground_state": {"method": "r²SCAN+rVV10", "program": "our DFT code", "energy_above_hull_meV_per_atom": 6, "magnetic_order": "none"}, "notes_on_the_results": {"notes": ["Part of Y 4d lies far down, among the s bands, which pull its lower mark down to −10.9 eV, and can pull its centre too, which comes out at −2.72 eV, so neither is given as a value.", "The highest energy at which Rb 4p holds most of the states is −10.09 eV, and the next band begins 6.80 eV above that."]}, "run_times": {"this_property": ["Our DFT code, r²SCAN+rVV10 single point with density of states (8 atoms, 147 k-points, 1,024-point k-mesh for the density of states): 23 s on 16 vCPUs (Intel Xeon)."]}}